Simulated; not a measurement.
{"formula": "Sc3AlO", "space_group": "P6_3/mmc", "property": "a calculation that gave no result", "of": {"calculation": "magnetocrystalline anisotropy", "settings": {"functional": "r2SCAN", "self-consistent": false}}, "method": {"name": "magnetocrystalline anisotropy, for the crystal as relaxed in r²SCAN", "program": "dft"}, "notes": ["The remaining notes are on the crystal's structure and ground state.", "r²SCAN can give a metal moments that are too large, or that the real one lacks, and can choose the wrong order."], "caution": "The crystal's structure or ground state is in some doubt; see the notes after the results.", "structure": {"cell": {"a": 6.181, "c": 5.161}, "sites": [["Sc", "6h", 0.8328, 0.6656, 0.25], ["Al", "2c", "1/3", "2/3", 0.25], ["O", "2a", 0, 0, 0]], "relaxed_in": "r²SCAN", "starting_structure": "a calculated one from the Alexandria database"}, "ground_state": {"method": "r²SCAN", "program": "dft", "energy_above_hull_meV_per_atom": 24, "magnetic_order": "ferromagnetic", "kind_of_order_is_decided_in_this_method": false}, "notes_on_the_results": {"notes": ["The anisotropy is not settled, since the spins' response to spin–orbit coupling could not be solved.", "The remaining notes are on the crystal's structure and ground state.", "The crystal lies 24 meV per atom above another structure of this formula, one from OQMD in space group Pm-3m.", "The magnetic order is undecided, since a rougher run with opposed spins, which are slight within the atomic spheres, ended near or below parallel spins and wasn't followed up."]}, "run_times": {"this_calculation": ["r²SCAN single point with force-theorem magnetic anisotropy, stopped by an error (10 atoms, 252 k-points, spin-polarised): 20 s on 16 vCPUs (Intel Xeon)."]}}